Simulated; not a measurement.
{"formula": "La2MgPd", "space_group": "P4/mmm", "property": "Bader charges", "method": {"name": "r²SCAN, with Bader's analysis of the density", "program": "our DFT code", "known_error": "In our tests on over 100 crystals, our DFT code's and VASP's mean charges of an element differed by 0.01 e in the median, and by about 0.3 e at most, in perchlorates, where our DFT code's match a calculation with all the electrons."}, "notes": ["A Bader charge is not an oxidation state: in a salt it's usually smaller, and in an alloy it also counts how the atoms share the space.", "Our own script averages the atoms' charges, and gives any maximum of the density on a bond between two like atoms of a non-metal or metalloid to those atoms.", "Electrons between the atoms, as in an electride, count as an atom's unless the density has a maximum there."], "structure": {"cell": {"a": 3.785, "c": 7.863}, "sites": [["La", "2g", 0, 0, 0.2845], ["Mg", "1c", 0.5, 0.5, 0], ["Pd", "1d", 0.5, 0.5, 0.5]], "relaxed_in": "r²SCAN", "starting_structure": "a calculated one from the Alexandria database"}, "values": {"mean_charges_e": {"La": 1.06, "Mg": -0.46, "Pd": -1.67}, "mean_basin_volumes_Å3": {"La": 26.9, "Mg": 29.0, "Pd": 29.8}}, "ground_state": {"method": "r²SCAN", "program": "our DFT code", "energy_above_hull_meV_per_atom": 74, "magnetic_order": "none"}, "run_times": {"this_property": ["Our DFT code, r²SCAN single point with Bader charges (4 atoms, 1,960 k-points): 31 s on 4 vCPUs (Intel Xeon)."]}}